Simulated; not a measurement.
{"formula": "LaAu2ZnAl2", "space_group": "P-3m1", "property": "optical response and colour of a metal", "method": {"name": "r²SCAN", "program": "dft", "known_error": "In our tests on 21 metals, its reflectance near 633 nm missed the measured one by 4 percentage points in the median, but by 19 to 28 in copper, TiN and AuAl₂, and in an earlier test by 38 in VN."}, "notes": ["The spectrum is that of independent particles, without local fields or spin–orbit coupling. The free electrons' damping isn't calculated, but taken as 0.1 eV. The transitions between bands are smeared by 0.1 eV, and their lifetimes, which would smooth peaks and dips, are left out.", "A reflectance is a flat surface's at normal incidence, and the colour is that of its mirror reflection in daylight. They and ε are means over polarisations. The film is free-standing and has that mean ε, and the sunlight is AM1.5G. The sphere is far smaller than the wavelength, and a value for a range is a mean over photon energy. The dip is the lowest clear local minimum from 390 to 750 nm, and its place is only rough.", "r²SCAN puts the filled d bands of Au too high, so any transitions from them begin too low, in a true metal by some tenths of an eV. r²SCAN misplaces the f levels of La, so the transitions from or to them are unreliable.", "The lowest plasmon is taken as the first energy at which ε₁ rises through zero with an ε₂ under 2, or under 5 if that zero is sharp. The strongest peak of energy loss can lie far higher. Over 8 eV ε₁ often grazes zero, so the plasmon can be many eV wide, and another zero could have counted. Its energy hasn't been tested against measurement."], "values": {"unscreened_plasma_energy_of_free_electrons_eV": 5.17, "least_unscreened_plasma_energy_over_polarisations_eV": 3.78, "polarisation_of_plasmon_and_onset": "across c", "lowest_plasmon_eV": 12.9, "interband_onset_eV": null, "reflectance_percent": {"450 nm": 54, "550 nm": 54, "633 nm": 58, "650 nm": 59}, "permittivity_at_633_nm": {"ε1": -4.7, "ε2": 20}, "dip_in_reflectance": {"wavelength_nm": 520, "reflectance_percent": 53}, "interband_ε2": {"0.5 eV": 43, "0.75 eV": 33, "1 eV": 27, "1.25 eV": 24, "1.5 eV": 21, "2 eV": 19, "3 eV": 14, "5 eV": 7.5}, "plasmonic_quality_−ε1/ε2_at_633_nm": 0.23, "colour_CIELAB": {"L*": 79, "a*": 3, "b*": 0, "C*": 3}, "sunlight_absorbed_by_an_opaque_piece_percent": 39, "daylight_through_a_10_nm_film_percent": 25, "width_of_hyperbolic_range_eV": 0.0, "absorption_of_a_small_sphere_in_water_um2_per_um3": {"400 to 700 nm": 15, "700 to 1350 nm": 5.0}, "mean_interband_ε2_from_800_to_2500_nm": 29}, "structure": {"cell": {"a": 4.398, "c": 7.206}, "sites": [["La", "1a", 0, 0, 0], ["Au", "2d", "1/3", "2/3", 0.2935], ["Zn", "1b", 0, 0, 0.5], ["Al", "2d", "1/3", "2/3", 0.6752]], "relaxed_in": "r²SCAN", "starting_structure": "a calculated one from the Alexandria database"}, "ground_state": {"method": "r²SCAN", "program": "dft", "energy_above_hull_meV_per_atom": 104, "magnetic_order": "none"}, "notes_on_the_results": {"notes": ["The free electrons' plasma energy is 5.17 eV (5.7 across c and 3.8 along c). The plasmon is given for light polarised across c, where the crystal conducts best. That polarisation's ε₁ first rises through zero at 2.42 eV, but with an ε₂ of 18 that is too damped to count as a plasmon. The lowest zero that is sharp, or has little loss, is the plasmon at 12.90 eV.", "For light polarised across c, the ε₂ of the transitions between bands is already over 1 at 0.3 eV, the lowest energy that is looked at, so no onset is given. A clear window, in which it stays under 1 just above the plasmon, is looked for only where the plasmon lies under 5 eV.", "At 633 nm, depending on the polarisation, it reflects 56% across c and 62% along c, a contrast of 6 points.", "The absorption of a small sphere of it in water has no strong, clear peak between 0.5 and 5 eV, but rises to 69 μm² per μm³ by 5 eV. The sphere's plasmon needs ε₁ near −3.5 and a small ε₂.", "From 0.70 eV to 1.78 eV, ε₁ is negative for one polarisation and positive for another, and that is the widest of several such stretches. But to count as hyperbolic it has to be larger in size than ε₂ in both, and no such range is 0.05 eV wide. Within that stretch it comes nearest at 1.36 eV, where ε is −17 + 23i across c and 17 + 24i along c."]}, "run_times": {"this_property": ["r²SCAN single point with independent-particle optics (6 atoms, 600 k-points, 83 bands, k·p interpolation between the k-points): 46 s on 4 vCPUs (AMD EPYC)."]}}